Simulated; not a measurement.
{"formula": "V5W4Al", "space_group": "P4/mmm", "property": "magnetic moments under pressure", "method": {"name": "r²SCAN, from cells of slightly less and more volume with the shape and atoms relaxed, at 0 K", "program": "dft", "known_error": "In our tests of r²SCAN on three strongly magnetic metals, the net moment's fall with pressure was within 12% of the measured one in two of them, but three times too small in YFe₂, and in 29 crystals whose d ln m/d ln V was 1 or more, another meta-GGA found no magnetic order in half, and typically differed by a factor of two in the rest."}, "notes": ["The values leave out spin–orbit coupling."], "caution": "Some of these results are doubtful; see the notes after them.", "values": {"log_moment_slope_with_log_volume": 10.5, "hydrostatic_bulk_modulus_GPa": 213}, "structure": {"cell": {"a": 3.101, "c": 15.024}, "sites": [["V", "1a", 0, 0, 0], ["V", "2g", 0, 0, 0.2017], ["V", "2g", 0, 0, 0.3983], ["W", "2h", 0.5, 0.5, 0.1014], ["W", "2h", 0.5, 0.5, 0.3051], ["Al", "1d", 0.5, 0.5, 0.5]], "relaxed_in": "r²SCAN", "starting_structure": "a calculated one from the Alexandria database"}, "ground_state": {"method": "r²SCAN", "program": "dft", "energy_above_hull_meV_per_atom": 51, "magnetic_order": "antiferromagnetic"}, "notes_on_the_results": {"notes": ["With 2% less and more volume (steps of 0.02 in ln V), and the shape and atoms relaxed, in the same magnetic order, the pressure changes by +4.44 and −4.06 GPa, which is a bulk modulus of 213 GPa. Each 1% of volume changes a by 0.28% and c by 0.43%.", "The integral of the spin density's size, which is 0.22 μB per atom, changes by −22.84% when squeezed and by +19.33% when stretched, so d ln m/d ln V is 10.54.", "Its elastic constants didn't settle whether the structure is mechanically stable, and these results are for it with its symmetry kept.", "The remaining notes are on the crystal's structure and ground state.", "DFT often gives a metal weak moments that the real one lacks, so this one's may not be real."]}, "run_times": {"this_property": ["r²SCAN relaxation in a fixed cell, 6 runs (10 atoms, 676 k-points, spin-polarised): from 40 s (2 steps) to 61 s (4 steps) on 16 vCPUs (AMD EPYC), summing to 4.9 min."]}}